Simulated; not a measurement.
{"formula": "K2NaCrCl6", "space_group": "Fm-3m", "property": "magnetic ground state among collinear orders", "method": {"name": "r²SCAN+U+rVV10 (U = 1 eV on Cr)", "program": "dft", "known_error": "On oxides and halides with a U in our tests, it told rightly whether a magnet has a net moment or is an antiferromagnet in 158 of 184, missed measured ordered moments by 0.3 μB on average, and gave an order to 10 of 11 that really have none. Its competing phases and elements may have used any of our builds. Put on one zero, their energies agreed within 0.13 meV per atom in nine of ten, but about one magnetic run in fifty ended in another state."}, "notes": ["The moments are spins alone, and a site's is that within a sphere whose radius is about 0.4 of its atom's shortest bond.", "In our tests on five chlorides and bromides, the gap in r²SCAN with a U was up to 1.5 eV too narrow."], "caution": "Some of these results are doubtful; see the notes after them.", "structure": {"cell": {"a": 9.971}, "sites": [["K", "8c", 0.25, 0.25, 0.25], ["Na", "4a", 0, 0, 0], ["Cr", "4b", 0.5, 0.5, 0.5], ["Cl", "24e", 0.265, 0, 0]], "relaxed_in": "r²SCAN+U+rVV10 (U = 1 eV on Cr)", "starting_structure": "a calculated one from the Materials Project"}, "values": {"magnetic_order": "antiferromagnetic", "kind_of_order_is_decided_in_this_method": true, "net_moment_μB_per_formula_unit": 0.0, "site_moments_μB": {"Cr": [2.72, -2.72]}, "list_of_orders": [{"order": "the ground state's order (spins opposed in 2/3 of the Cr–Cr pairs at 7.05 Å)", "energy_meV_per_magnetic_atom": -1.8}, {"order": "spins opposed in half of the Cr–Cr pairs at 7.05 Å", "energy_meV_per_magnetic_atom": -1.3}, {"order": "parallel spins", "energy_meV_per_magnetic_atom": 0}, {"order": "no moments", "energy_meV_per_magnetic_atom": 3527}]}, "ground_state": {"method": "r²SCAN+U+rVV10", "program": "dft", "energy_above_hull_meV_per_atom": 16}, "notes_on_the_results": {"notes": ["By their coarse meshes of k-points, the list's energies can be several meV off.", "Spins are opposed in 2/3 of the Cr–Cr pairs at 7.05 Å and in none at 9.97 Å. The spins form alternating (100) layers, 5.0 Å apart. With its spins parallel, the net moment is 3.00 μB per formula unit, which counts the spin outside the spheres too. The spins lie 7.1 Å or more apart and hardly couple, so they would be paramagnetic at all but the lowest temperatures.", "This is the lowest state found from four collinear starts. The list's distances and energies, per Cr, are from rougher runs with fewer k-points, on the structure relaxed from parallel spins. With the full k-points, and relaxed only where that promised a gain, this state lies 1.7 meV per Cr below parallel spins. Relaxing this order promised next to no gain, so its structure is the one to which the parallel start relaxed. In the list, the state at +3527 is a metal."]}}